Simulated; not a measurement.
{"step": "In–H + H on an anion → bare In + H₂, in a cell of charge +1", "site": "a dangling bond on In, backed by two As and one O", "place": "0.7 Å into the InAs from interface 2, the lower cation-terminated (001) face of InAs under Al₂O₃", "stack": "Al₂O₃ on In-terminated InAs(001)", "series": ["H that takes the H off one passivated site (at H112, a dangling bond on In, backed by two As and one O) in a stack of Al₂O₃ on In-terminated InAs(001), by that H", "the step X–H + H on an anion → bare X + H₂, in a cell of charge +1 (X is the site's own atom), at the dangling bonds in a stack of Al₂O₃ on In-terminated InAs(001)"], "model": "The clean cell has 256 atoms and is 12.2 × 12.2 Å in the plane. It repeats 16 Å of InAs and 13 Å of amorphous Al₂O₃, with no vacuum. The cell is a periodic stack of 16 Å of InAs(001), at its own r²SCAN lattice in the plane, and 13 Å of amorphous Al₂O₃, of about 3.2 g/cm³. The channel's two faces have 34 In–O and 2 In–H bonds. The film has just enough oxygen to close every shell. The learned potentials NEP89 and PET-MAD melted the film and cooled it over about 140 ps, with restraints that kept the faces' chosen bonds, the layers and a small dipole, and kept it from crystallising. It was chosen from several such quenches for a clean gap and a weak field in the channel, in r²SCAN. r²SCAN made and undid 24 defects in it, to let it settle, and relaxed its atoms and its period. A real interface has many local structures, and this is only one model.", "method": "Plane-wave PAW DFT in our DFT code, with waves that fade out about a cutoff of 510 eV and end at 561, the one k-point (¼, ¼, ¼) and 0.01 eV of Gaussian smearing. A model of springs sketched routes for this step, with its possible partners and the sides from which they meet. A learned potential followed those, and proposed 4 routes. The meta-GGA r²SCAN took a single point at each one's top, and relaxed the ends of each, with all atoms free in a fixed lattice. It ran a climbing-image nudged elastic band of five inner images on 2 of them, and the one with about the lowest top is given, with a preference for the named bonds and for low ends. The screened hybrid HSE06 then relaxed that route's ends and band again. The values in the double range-separated hybrid HISS are single points on HSE06's structures. A charge's periodic images are removed by this study's own solution of Komsa and Pasquarello's model for layered dielectrics. A band edge is the bulk's in the same functional, lined up by the potential in its layer. Every functional's start, top and end were solved with a search for lower electronic states. This is one step at one site of one model, and another mechanism can be lower. The energies have no vibrations, tunnelling or temperature.", "known_errors": "Against 10 measured activation energies of H₂'s reaction with dangling bonds and of the H's loss, with zero-point terms, HSE06 was 0.35 eV off on average (16% of their size). That missed our marks, but beat predicting no change between like cases. The others' mean misses were: HISS 0.36 eV (17%), r²SCAN 0.39 eV (18%). At the Si and Ge of a channel, its barriers counted from H₂ in the gas were on average 0.33 eV too low (21%), and its energies to free an H atom 0.48 eV too high (18%). Some of the measured barriers count from H₂ dissolved in the oxide, which could move that first error by 0.1 eV (6%) either way. Those are all in Si, SiGe, SiC or SiO₂, and no other material's, passivant's or step's energy was checked. This stack's HSE06 barrier for holes from InAs into amorphous Al₂O₃, as a mean over its interfaces, is 0.59 eV (22%) under the median of 2 laboratories' measurements. This stack's HSE06 barrier for electrons from the valence edge of InAs into amorphous Al₂O₃, as a mean over its interfaces, is 0.10 eV (3%) under the median of 2 laboratories' measurements. In 162 cases drawn at random, a wider search from another seed found a top over 0.1 eV lower in r²SCAN for 11, by up to 1.05 eV (65% of its barrier). In 124 cases, VASP's r²SCAN barrier on the same structures differed by 0.01 eV on average (0.9%). A site alone was relaxed once from the clean stack's structure, with no search for lower forms. ", "conventions": "The reaction energy is the end's less the start's. Each is this route's own local minimum, with the reactants or the products side by side, and their lowest form can lie well under it. Atoms keep their numbers in the clean stack, but for added ones and the site's own H, which follow those, and z runs across the layers. Each near atom is given in one periodic image, so a bond may cross the cell's edge. An IAO charge is an atom's charge in our DFT code's intrinsic atomic orbitals. This thin cell's gap is wider than the bulk's, so it can hold a carrier on atoms that it would leave in a thick layer.", "bonds_in_HSE06": {"broken": ["In8–H257", "O202–H258"], "formed": ["O202–Al248", "H257–H258"]}, "barrier_eV": {"HSE06": 0.74, "HISS": 0.85, "r²SCAN": 0.59}, "reverse_barrier_eV": {"HSE06": 0.09, "HISS": 0.11, "r²SCAN": 0.08}, "reaction_energy_eV": {"HSE06": 0.65, "HISS": 0.74, "r²SCAN": 0.51}, "eV over the neutral dangling bond alone, H₂ in the gas and a hole at the valence edge of InAs": {"start": {"HSE06": -1.28, "HISS": -1.68}, "top": {"HSE06": -0.54, "HISS": -0.83}, "end": {"HSE06": -0.63, "HISS": -0.94}}, "agreement_of_the_functionals": {"spread_of_the_barrier": "0.26 eV, or 35% of HSE06's barrier", "all_give_the_reaction_energy_one_sign": true}, "paths": {"HSE06": {"distance_along_it_angstrom": [0.0, 0.32, 0.46, 0.95, 1.27, 1.59, 1.98], "uncorrected_energy_eV": [0.0, 0.02, 0.05, 0.47, 0.74, 0.69, 0.65], "lengths_angstrom": {"In8–H257": [1.72, 1.72, 1.73, 1.82, 1.95, 2.09, 2.2], "O202–Al248": [2.86, 2.79, 2.71, 2.38, 2.22, 2.06, 1.99], "O202–H258": [0.98, 0.99, 0.99, 1.13, 1.51, 1.8, 2.05], "H257–H258": [1.46, 1.43, 1.41, 1.08, 0.85, 0.78, 0.77]}}, "r²SCAN": {"distance_along_it_angstrom": [0.0, 0.25, 0.57, 0.92, 1.25, 1.64, 1.96], "uncorrected_energy_eV": [0.0, 0.01, 0.09, 0.38, 0.6, 0.53, 0.51], "lengths_angstrom": {"In8–H257": [1.72, 1.73, 1.73, 1.81, 1.95, 2.11, 2.19], "O202–Al248": [2.87, 2.82, 2.66, 2.41, 2.23, 2.04, 1.99], "O202–H258": [0.99, 1.0, 1.01, 1.15, 1.51, 1.85, 2.05], "H257–H258": [1.39, 1.38, 1.32, 1.07, 0.84, 0.78, 0.77]}}}, "hydrogen's_vibrations_in_r²SCAN": {"moving_atoms_with_all_others_held": ["H257", "H258"], "harmonic_modes_per_cm": {"start": [476, 675, 892, 1196, 1816, 3036], "top": [243, 470, 1030, 1096, 1355, 2778], "end": [381, 429, 641, 787, 924, 3972]}, "note": "The top's unstable mode needs atoms that are held here, so it isn't among these, and the top's zero-point term keeps a mode too many.", "zero_point_energy_to_add_eV": {"barrier": {"H": -0.069, "D": -0.049}, "reverse_barrier": {"H": -0.01, "D": -0.007}, "reaction_energy": {"H": -0.059, "D": -0.042}}}, "rates": {"about": "Estimates as (kT/h) exp(−barrier/kT), with any zero-point term above, and with no entropy or tunnelling. They are for atoms that already lie as at that end, so the supply of a reactant isn't in them. A barrier under 0.15 eV has none, nor has a path with no top between its ends, or an end that is held or that lies over a dip. The isotope ratio is from the harmonic partition functions of the modes above. An error of 0.1 eV is a factor of 18 at 125 °C, and of 6 at 400 °C.", "forward at 125 °C": {"log10_per_second": {"HSE06": 4.4, "HISS": 3.0, "r²SCAN": 6.3}, "spread_in_decades": 3.3, "rate_over_that_with_D_for_every_moving_H": 1.6}, "forward at 400 °C": {"log10_per_second": {"HSE06": 8.1, "HISS": 7.3, "r²SCAN": 9.2}, "spread_in_decades": 1.9, "rate_over_that_with_D_for_every_moving_H": 1.2}}, "electrons_in_HSE06": {"gap of InAs, eV": 0.25, "start": {"iao_charges": {"H257": -0.17, "H258": 0.37, "In8": 0.54, "O202": -0.77}}, "top": {"iao_charges": {"H257": -0.08, "H258": 0.18, "In8": 0.66, "O202": -0.87}}, "end": {"iao_charges": {"H257": 0.04, "H258": 0.07, "In8": 0.67, "O202": -0.9}}}, "ends_in_HSE06": {"start": [{"atom": "H257", "bonds_angstrom": {"In8": 1.722}}, {"atom": "H258", "bonds_angstrom": {"O202": 0.982}}, {"atom": "In8", "bonds_angstrom": {"H257": 1.722, "O103": 2.179, "As16": 2.562, "As13": 2.604}, "bond_angles_degrees": [92.6, 93.9, 103.8, 111.3, 123.8, 132.2]}, {"atom": "O202", "bonds_angstrom": {"H258": 0.982, "Al122": 1.782, "Al160": 1.833}, "bond_angles_degrees": [103.6, 106.7, 142.3]}], "end": [{"atom": "H257", "bonds_angstrom": {"H258": 0.768}}, {"atom": "H258", "bonds_angstrom": {"H257": 0.768}}, {"atom": "In8", "bonds_angstrom": {"O103": 2.074, "As16": 2.531, "As13": 2.552}, "bond_angles_degrees": [98.3, 123.6, 128.0]}, {"atom": "O202", "bonds_angstrom": {"Al122": 1.765, "Al160": 1.793, "Al248": 1.986}, "bond_angles_degrees": [94.4, 128.4, 133.9]}]}, "near_atoms_in_HSE06_angstrom": {"start": {"H258": [-0.12, 0.31, -0.42], "H257": [0.23, -0.69, 0.57], "O202": [-0.08, 0.79, -1.28], "In8": [0.07, 0.12, 2.09], "O103": [-0.69, 1.96, 1.2], "Al122": [-1.64, 0.42, -2.05], "O165": [-1.66, -1.31, -1.52], "Al160": [1.69, 1.05, -1.66], "O242": [2.57, -0.15, -0.56], "Al248": [0.44, 3.05, 0.39], "Al182": [2.08, -1.82, -0.82], "O138": [1.19, -2.84, 0.31], "O218": [1.23, -1.74, -2.33], "O201": [1.72, 2.59, -0.74], "O186": [-3.03, 0.98, -1.2], "Al142": [-0.51, -2.26, -2.54], "O125": [1.6, 0.91, -3.38], "Al139": [-0.11, -3.98, -0.02], "As13": [-1.39, -1.51, 3.5], "O237": [-1.62, 0.77, -3.77], "As16": [1.75, 1.38, 3.55], "O117": [-0.36, 4.25, -0.59], "O213": [-2.21, 3.22, -2.66]}, "top, those over 0.1 Å from the start": {"H258": [0.0, 0.0, 0.0], "H257": [0.09, -0.67, 0.51], "O202": [-0.06, 1.06, -1.07], "In8": [-0.07, 0.19, 2.25], "O103": [-0.79, 1.92, 1.31], "Al122": [-1.53, 0.53, -1.9], "Al248": [0.33, 2.82, 0.22], "O201": [1.84, 2.6, -0.72], "O186": [-2.97, 1.03, -1.1], "As13": [-1.44, -1.61, 3.46], "O117": [-0.38, 4.15, -0.68]}, "end, those over 0.1 Å from the start": {"H258": [-0.01, -0.34, 0.27], "H257": [0.14, -1.0, 0.64], "O202": [-0.06, 1.2, -1.09], "In8": [-0.11, 0.27, 2.42], "O103": [-0.82, 1.87, 1.32], "Al122": [-1.51, 0.57, -1.88], "O165": [-1.58, -1.21, -1.47], "Al248": [0.28, 2.72, 0.14], "O201": [1.89, 2.59, -0.69], "O186": [-2.97, 1.04, -1.09], "As13": [-1.46, -1.62, 3.48], "O237": [-1.6, 0.79, -3.66], "O117": [-0.39, 4.12, -0.7]}}, "other_routes_in_r²SCAN": ["Its top lies 0.06 eV over the given one's."], "run_times": ["r²SCAN relaxation in our DFT code (256 atoms): 126 s on 16 vCPUs (AMD EPYC).", "r²SCAN single point with a search for lower states in our DFT code, 4 runs (256 to 257 atoms): 114 to 576 s each on 32 vCPUs (AMD EPYC, Intel Xeon).", "sketches of the reaction's routes from a model of springs: 3 s on 2 vCPUs (AMD EPYC).", "searches for saddles and their ends with a learned potential, and not DFT (257 atoms): 58 s on one shared H100.", "r²SCAN single point in our DFT code, 4 runs (257 atoms): 92 to 202 s each on 16 vCPUs (Intel Xeon).", "r²SCAN relaxation of a reaction's end in our DFT code, 8 runs (257 atoms): 188 to 779 s each on 16 vCPUs (AMD EPYC, AMD EPYC 9755, Intel Xeon).", "r²SCAN elastic band in our DFT code, 2 runs (257 atoms): 674 to 814 s each on 32 vCPUs (AMD EPYC, Intel Xeon).", "r²SCAN relaxation of a reaction's end in our DFT code (255 atoms): 23 s on one H100.", "r²SCAN single point with a search for lower states in our DFT code (255 atoms): 17 s on one H100.", "HSE06 relaxation in our DFT code (256 atoms): 28 s on one H100.", "HSE06 single point with a search for lower states in our DFT code (256 atoms): 52 s on one H200.", "HSE06 relaxation of a reaction's end in our DFT code, 2 runs (257 atoms): 310 to 323 s each on 32 vCPUs (AMD EPYC, Intel Xeon).", "HSE06 elastic band in our DFT code (257 atoms): 4,562 s on 60 vCPUs (Intel Xeon).", "HSE06 single point with a search for lower states in our DFT code, 3 runs (257 atoms): 821 to 990 s each on 32 vCPUs (AMD EPYC).", "HSE06 relaxation of a reaction's end in our DFT code (255 atoms): 43 s on one H100.", "HSE06 single point with a search for lower states in our DFT code (255 atoms): 65 s on one H100.", "HISS single point with a search for lower states in our DFT code, 3 runs (257 atoms): 1,457 to 2,053 s each on 32 vCPUs (AMD EPYC, Intel Xeon).", "HISS single point with a search for lower states in our DFT code (256 atoms): 79 s on one H200.", "HISS single point with a search for lower states in our DFT code (255 atoms): 79 s on one H100.", "r²SCAN displacements of hydrogen in our DFT code, 3 runs (257 atoms): 442 to 1,462 s each on 16 vCPUs (AMD EPYC, Intel Xeon)."]}